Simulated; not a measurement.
{"formula": "TiIr", "space_group": "Pm-3m", "property": "surface energy and work function", "of": {"face": "(1 0 0)", "termination": "half a plane of Ti, with Ir at 1.55 Å beneath it as cut"}, "method": {"name": "r²SCAN on a slab", "program": "dft", "known_error": "In our r²SCAN tests on four faces of Fe and Ni, work functions were 0.25 to 1.0 eV too low, and Fe's mean surface energy matched measurement; other magnets' are untested."}, "notes": ["The slab was started in the crystal's magnetic order, and no other was tried at the face.", "The surface stress is rough: in our test on one face of a metal, it went from 0.8 to 1.9 N/m with the mesh and the thickness.", "The moments are sizes, for each element's outermost atoms, however deep those lie. Each is within a sphere whose radius is about 0.4 of its atom's shortest bond, so a change in that bond at the face changes the value by that alone.", "The cut leaves half of one plane on each side, and a face that ends in a whole plane can have very different values.", "The cut breaks 41.5 Ti–Ir (2.69 Å), 31.1 Ti–Ti (3.11 Å) and 10.4 Ir–Ir (3.11 Å) bonds per nm², for the two new faces together.", "The slab is bare and stoichiometric. A learned potential (PET-OMat) chose its cut and starting positions, from which r²SCAN relaxed it, with its middle held. A reconstruction may have been missed, and no other thickness was tried.", "The values leave out spin–orbit coupling.", "The remaining notes are on the crystal's structure and ground state.", "A real form can lie above another if it is made at high pressure or temperature. DFT can also misrank two forms, as r²SCAN puts rutile above anatase, and hcp Co above bcc.", "The magnetic orders were compared without spin–orbit coupling, which is strong on Ir, and can change which is lowest."], "caution": "The crystal's structure or ground state is in some doubt; see the notes after the results.", "values": {"surface_energy_J_per_m2": 2.35, "work_function_eV": 3.46, "tensile_surface_stress_averaged_over_directions_N_per_m": 6.0, "outer_atoms_move_out_from_slab_middle_A": {"Ti": -0.22}, "moment_within_spheres_of_topmost_atoms_μB": {"Ir": 0.02}, "their_moment_within_spheres_in_the_crystal_μB": {"Ir": 0.46}}, "structure": {"cell": {"a": 3.106}, "sites": [["Ti", "1a", 0, 0, 0], ["Ir", "1b", 0.5, 0.5, 0.5]], "relaxed_in": "r²SCAN", "starting_structure": "a calculated one from the Materials Project", "slab": {"atoms": 20, "thickness_A": 15.5, "surface_cell": {"a": 4.39, "b": 4.39, "gamma": 90.0}}}, "ground_state": {"method": "r²SCAN", "program": "dft", "energy_above_hull_meV_per_atom": 112, "magnetic_order": "ferromagnetic"}, "notes_on_the_results": {"notes": ["Another cut of this face gives 2.22 J/m².", "The remaining notes are on the crystal's structure and ground state.", "The crystal lies 112 meV per atom above another structure of this formula, one from OQMD in space group Cmmm.", "DFT often gives a metal weak moments that the real one lacks, so this one's may not be real."]}, "run_times": {"this_property": ["The learned potential PET-OMat, first guess at the structure, which DFT may not use (2 atoms): 8 s on 4 vCPUs (AMD EPYC).", "The learned potential PET-OMat, screening and relaxations of candidate slabs, 3 runs (at most 96 atoms): from 24 s (1 face) to 66 s (7 faces) on 16 vCPUs (AMD EPYC), summing to 2.0 min.", "r²SCAN relaxation in a fixed cell, 11 runs (spin-polarised, cell with vacuum): from 31 s (14 atoms, 108 k-points, 5 steps) to 3.8 min (28 atoms, 45 k-points, 9 steps) on 16 vCPUs, summing to 14 min.", "r²SCAN single point, 6 runs (cell with vacuum): from 34 s (14 atoms, 169 k-points, spin-polarised) to 61 s (20 atoms, 169 k-points, spin-polarised) on 16 vCPUs, summing to 4.7 min.", "r²SCAN single point, 5 runs: from 23 s (4 atoms, 3,549 k-points, spin-polarised) to 2.9 min (4 atoms, 3,848 k-points, spin-polarised) on 4 vCPUs, summing to 6.3 min.", "Together these used 6.1 vCPU-hours.", "These runs were for 6 cuts of its faces together."]}}